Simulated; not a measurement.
{"formula": "Ba5NbN4F2", "space_group": "Amm2", "property": "refractive index and optical absorption", "method": {"name": "r²SCAN by independent particles, moved to HSE06's gap, without excitons, local fields, phonons or spin–orbit coupling", "program": "dft", "known_error": "We have no test on magnets, and in our tests on 54 other crystals with direct gaps over 1.2 eV, it missed the refractive index measured below the gap by 3% on average."}, "notes": ["In a magnet one shift for all transitions is crude, and those within an ion's own shell, which colour many such crystals, are missing.", "The onsets share the error of HSE06's gap. We have no test on such magnets, and in our tests on 44 magnetic insulators of 3d metals HSE06 missed the measured gap by 0.7 eV on average.", "The remaining notes are on the crystal's structure and ground state.", "r²SCAN can choose the wrong magnetic order, or give one to a crystal that really has none."], "caution": "Some of these results are doubtful; see the notes after them.", "structure": {"cell": {"a": 7.869, "b": 10.44, "c": 6.378}, "sites": [["Ba", "2a", 0, 0, 0], ["Ba", "8f", 0.2747, 0.1765, 0.484], ["Nb", "2b", 0.5, 0, 0.9936], ["N", "4c", 0.2981, 0, 0.1745], ["N", "4e", 0.5, 0.1546, 0.8146], ["F", "4d", 0, 0.2356, 0.7636]], "relaxed_in": "r²SCAN", "starting_structure": "a calculated one from the Alexandria database"}, "values": {"refractive_index_at_long_wavelengths": 2.53, "electronic_permittivity": 6.4, "refractive_index_at_589_nm": 2.22, "refractive_index_at_589_nm_by_polarisation": {"along a": 2.36, "along b": 2.33, "along c": 1.98}, "birefringence_at_long_wavelengths": 0.144, "birefringence_at_589_nm": 0.384, "abbe_number": null, "onset_of_direct_absorption_at_1_per_μm_eV": 1.17, "onset_above_band_gap_eV": 0.37, "onset_of_direct_absorption_at_10_per_μm_eV": 1.25, "direct_absorption_at_589_nm_per_μm": 5.5, "efficiency_of_an_ideal_solar_cell_0.5_μm_thick_by_direct_absorption_percent": 19.0}, "ground_state": {"method": "r²SCAN", "program": "dft", "energy_above_hull_meV_per_atom": 63, "magnetic_order": "antiferromagnetic"}, "notes_on_the_results": {"notes": ["Every transition is moved up by 0.33 eV, which makes the least direct gap 1.17 eV, as in HSE06. The band gap in HSE06 is 0.79 eV, and without phonons nothing is absorbed between the two.", "The figures along and across the crystal's axes are averaged over magnetic domains, but a difference between polarisations, such as a birefringence, is a single domain's, and may come mostly from its magnetic order.", "The transition across r²SCAN's least direct gap is weak: its Kane energy 2|p|²/m is 0.20 eV, as a mean over polarisations (0.00 along a, 0.20 along b and 0.40 along c). The first transition at that point whose mean Kane energy is 1 eV or more lies 3.02 eV higher.", "The polarisations' onsets lie close together: their spread, from where one reaches 1 per μm to where all do, is 0.04 eV.", "Up to 8 eV, the mean ε₂, smoothed by 0.1 eV, has peaks of 4.1 at 1.3 eV and 6.5 at 5.0 eV.", "Light of 589 nm lies above the direct gap, so the index there is the real part of a complex one, which we haven't tested and which can change fast with the wavelength. The mean index rises by 0.2639 from 656 to 486 nm, for an Abbe number of 4.6, which doesn't count, since the crystal absorbs at or near those wavelengths.", "The mean indices, the absorption, its onsets and the efficiency are from n and k averaged over the three principal polarisations, whose permittivities are the eigenvalues of the complex tensor. The electronic permittivity is the mean of those eigenvalues in the static limit, and so needn't be the mean index squared. At 589 nm the three polarisations have indices of 1.98, 2.33 and 2.36, and coefficients 4πk/λ of 7.0, 4.0 and 5.6 per μm. Where the polarisations differ much, a real film or powder can be far from their mean, depending on its grains' size and orientation.", "Sunlight (AM1.5G) offers 54.8 mA/cm² above the band gap of 0.79 eV, of which a film 500 nm thick on a mirror, with no reflection at its front, absorbs 40.9 by direct transitions. With only the radiative loss of a perfect absorber with that gap, a film's efficiency would be 19.0%. With so indirect a gap a real film also absorbs with a phonon's help, as silicon does, and could be far more efficient.", "The remaining notes are on the crystal's structure and ground state.", "Each spin is spread over several atoms or lies between them. The spin density's absolute value adds up to 0.88 μB per formula unit, and the moments within atomic spheres, without their signs, to 0.14. The state that counts as parallel spins has a net moment of 1.00 μB per formula unit."]}, "run_times": {"this_property": ["HSE06 single point with band energies (24 atoms, 18 k-points, bands at 7 k-points, spin-polarised): 2.0 min on 16 vCPUs (Intel Xeon).", "PBEsol+U single point (24 atoms, 6 k-points, spin-polarised): 26 s on 4 vCPUs (Intel Xeon).", "HSE06 single point (24 atoms, 18 k-points, spin-polarised): 7.6 min on 16 vCPUs (Intel Xeon).", "r²SCAN single point with independent-particle optics (24 atoms, 90 k-points, 159 empty bands, k·p interpolation between the k-points, spin-polarised): 2.0 h on 16 vCPUs (Intel Xeon).", "r²SCAN single point with independent-particle optics (24 atoms, 90 k-points, 1 k-point for the optics, 95 empty bands, spin-polarised): 30 min on 4 vCPUs (Intel Xeon).", "Together these used 36 vCPU-hours."]}}